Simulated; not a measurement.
{"formula": "Zn2PaI8", "space_group": "C2/m", "property": "electric field gradients and quadrupole couplings", "method": {"name": "r²SCAN+rVV10", "program": "dft", "known_error": "In our tests on 74 crystals, none a known magnet or with a U, 83 quadrupole couplings lay typically 10% from the measured ones, but small ones can be far off, and in four salts with nearly degenerate d orbitals Fe's Mössbauer splittings were mostly 1.6 to 3 times too large."}, "notes": ["The gradients are for atoms at rest. Vzz is the tensor's principal value of largest size. A coupling is the size of eQVzz/h, for the isotope's tabulated quadrupole moment Q (Stone, IAEA, INDC(NDS)-0833, 2021). A site's number counts its element's sites in the structure's order.", "Spin–orbit coupling is left out, which can move the gradients at and beside Pa and I. In our tests it moved some heavy elements' by next to nothing, and Bi's in Bi₂Se₃ by over half.", "The gradients are those of the magnetic state, whose order, uneven filling of the orbitals or slight distortion can give a site a gradient or an asymmetry that the structure's symmetry forbids. Where it makes a site's atoms differ, the largest is given. An NQR line leaves out the hyperfine field of that order, which would split it.", "The remaining notes are on the crystal's structure and ground state.", "Few compounds of Pa have been made, so a missing competing phase is likelier than usual.", "A partly filled 5f shell has several states in r²SCAN, and a calculation can end in one that is up to 0.1 eV per atom above the lowest, with another gap and another ranking of the magnetic orders.", "r²SCAN puts the filled 5f levels of protactinium too high and the empty ones too low, so the real gap may be much wider than r²SCAN's, as it was by 1.5 to 2 eV in our tests of three dioxides.", "With spin–orbit coupling a gap in r²SCAN+rVV10 is usually too narrow, so it needn't be nearer the real one than the gap without.", "r²SCAN+rVV10 can choose the wrong magnetic order, or give one to a crystal that really has none."], "caution": "Some of these results are doubtful; see the notes after them.", "values": {"sites": {"Zn": {"Vzz_1e21_V_per_m2": 0.45, "asymmetry": 0.73, "isotope": "67Zn", "quadrupole_coupling_size_MHz": 1.33, "highest_NQR_line_MHz": 0.369}, "Pa": {"Vzz_1e21_V_per_m2": null}, "I1": {"Vzz_1e21_V_per_m2": -40.0, "asymmetry": 0.07, "Vzz_axis": "along b", "isotope": "127I", "quadrupole_coupling_size_MHz": 665, "highest_NQR_line_MHz": 199}, "I2": {"Vzz_1e21_V_per_m2": 7.85, "asymmetry": 0.25, "Vzz_axis": "towards a neighbouring Pa", "isotope": "127I", "quadrupole_coupling_size_MHz": 131, "highest_NQR_line_MHz": 38.7}, "I3": {"Vzz_1e21_V_per_m2": 32.5, "asymmetry": 0.87, "Vzz_axis": "towards a neighbouring Zn", "isotope": "127I", "quadrupole_coupling_size_MHz": 541, "highest_NQR_line_MHz": 146}}}, "structure": {"cell": {"a": 9.568, "b": 11.45, "c": 10.565, "beta": 113.45}, "sites": [["Zn", "4i", 0.0272, 0, 0.3558], ["Pa", "2a", 0, 0, 0], ["I", "4i", 0.2302, 0, 0.6101], ["I", "4i", 0.3256, 0, 0.0515], ["I", "8j", 0.0565, 0.1875, 0.2257]], "relaxed_in": "r²SCAN+rVV10", "starting_structure": "a calculated one from the Alexandria database"}, "ground_state": {"method": "r²SCAN+rVV10", "program": "dft", "energy_above_hull_meV_per_atom": 56, "magnetic_order": "antiferromagnetic", "kind_of_order_is_decided_in_this_method": false}, "notes_on_the_results": {"notes": ["In 10²¹ V/m², Vzz comes out as −27.6 (asymmetry 0.08) at Pa. That isn't given as a value, since the f shell may be partly filled, and this calculation can't be relied on for which of its orbitals are filled.", "By Löwdin's projections, I1's p orbital along the axis of Vzz holds 1.97 electrons, and the two across it 1.76 each on average; I2's p orbital along the axis of Vzz holds 1.67 electrons, and the two across it 1.79 each on average; I3's p orbital along the axis of Vzz holds 1.68 electrons, and the two across it 1.80 each on average. These counts move charge from anions to cations, so they compare only between sites with like neighbours, and to about 0.03 electron. In our tests such counts followed large changes of a gradient, but not always those of about 10%.", "Where the asymmetry is near 1, Vzz's sign and axis say little.", "The remaining notes are on the crystal's structure and ground state.", "The ground state's moments on protactinium are the spins alone, without the orbital moments that spin–orbit coupling brings. The real moments on protactinium, and their order, may be quite different, or they may vanish.", "The magnetic order is undecided, since the lowest states are too close to rank with confidence. The spins lie 7.5 Å or more apart and hardly couple, so they would be paramagnetic at all but the lowest temperatures.", "The ground state's band edges weren't searched for again with spin–orbit coupling, so its gap with that may be too wide."]}, "run_times": {"this_property": ["r²SCAN+rVV10 single point with electric field gradients (22 atoms, 48 k-points, spin-polarised): 4.3 min on 16 vCPUs (Intel Xeon).", "r²SCAN+rVV10 single point (22 atoms, 48 k-points, spin-polarised): 5.5 min on 16 vCPUs (Intel Xeon).", "Together these used 2.6 vCPU-hours."]}}